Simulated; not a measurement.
{"material": "amorphous La₀.₇Nb₀.₃O₁.₈ on monolayer MoS₂", "family": "amorphous insulators on monolayer channels", "design": {"channel": "MoS2", "host": "La", "guest": "Nb", "share": 0.3, "nitrogen": 0}, "what": "one cell of amorphous La₀.₇Nb₀.₃O₁.₈", "formula": "La24Nb10O61", "method": "Quenched from the melt with the learned potential PET-MAD, which also gave the vibrations, and relaxed with its cell in r²SCAN (our DFT code). The gap with vibrations is from one snapshot, so its difference from the gap at rest is noisy. A gap is at Γ. It passes over one filled level for every 20 anions, and up to as many empty ones that are spread over fewer than ten atoms. The optical permittivity is from r²SCAN in VASP.", "check_against_measurements": {"summary": "This method failed its check, against 20 barriers for holes by photoemission on MoS₂ and WS₂ of one or more layers. A change of insulator was 1.31 eV off (root mean square), where 0.5 was allowed and predicting no change gives 1.28. The values were 1.0 eV off, and the worst, one each of TiO₂ and ZnO, 2.5 eV. Three changes of channel on silica were 0.95 eV off, against 0.57. Six conduction edges by internal photoemission were from 0.4 eV too low to 1.4 eV too high. These figures are from before hydrogen was tethered to the anions in the melt. The channel's gap, which the barrier for electrons subtracts, is unchecked, as are the density, the permittivity and the bonds.", "properties": {}}, "caveats": ["By our own rule, a cell is partly crystallised if its cations' strongest Bragg peak is over half a perfect crystal's. Glassy ones have 0.15 to 0.4 of it, and some lie between.", "The hybrid's gaps of these glasses can miss those of real films by about 2 eV either way. Silica's is 9.9 eV against a measured 8.9 (Afanas'ev and Stesmans, 2000)."], "quench_ps": 14.4, "partly_crystallised": false, "density_g_cm3": 5.678, "optical_permittivity_zz": 4.242, "gap_ev": {"r2scan": 3.896, "hse06": 4.953, "dielectric_dependent_pbe0": 5.582, "dielectric_dependent_pbe0_with_vibrations": 5.423}, "cations": {"La": {"anions_around": 7.208, "median_bond_angstrom": 2.504}, "Nb": {"anions_around": 5.5, "median_bond_angstrom": 1.961}}, "largest_force_left_ev_angstrom": 0.046, "structure_from_learned_potential": {"lattice_angstrom": [[11.525, 0.0, 0.0], [0.0, 11.525, 0.0], [0.0, 0.0, 11.525]], "sites_fractional": [["O", 0.8513, 0.3676, 0.4188], ["La", 0.8317, 0.7931, 0.9834], ["O", 0.5618, 0.6495, 0.6677], ["O", 0.5121, 0.7208, 0.8988], ["La", 0.0823, 0.6666, 0.7604], ["La", 0.0974, 0.8545, 0.3352], ["O", 0.3525, 0.5762, 0.9922], ["O", 0.5426, 0.4748, 0.8638], ["O", 0.0625, 0.5671, 0.5403], ["O", 0.0357, 0.8227, 0.9289], ["La", 0.5262, 0.7753, 0.4697], ["O", 0.242, 0.435, 0.4817], ["Nb", 0.7323, 0.6459, 0.7027], ["O", 0.439, 0.3987, 0.6603], ["Nb", 0.0101, 0.5885, 0.1302], ["La", 0.7191, 0.5606, 0.2231], ["La", 0.5754, 0.9236, 0.1259], ["O", 0.1125, 0.4701, 0.1725], ["La", 0.8834, 0.6473, 0.476], ["O", 0.3743, 0.1174, 0.4281], ["Nb", 0.9688, 0.2445, 0.8805], ["La", 0.7369, 0.4244, 0.9426], ["O", 0.0606, 0.8993, 0.7178], ["O", 0.3171, 0.8706, 0.4169], ["O", 0.4743, 0.1614, 0.7389], ["O", 0.9879, 0.0276, 0.2784], ["O", 0.1198, 0.0182, 0.4818], ["O", 0.6827, 0.0337, 0.6693], ["O", 0.928, 0.5732, 0.2847], ["O", 0.7692, 0.8886, 0.8305], ["La", 0.5464, 0.1122, 0.5595], ["O", 0.7687, 0.3474, 0.1923], ["O", 0.5304, 0.9851, 0.9299], ["O", 0.0511, 0.232, 0.2933], ["O", 0.2271, 0.0418, 0.7795], ["O", 0.057, 0.2618, 0.5249], ["O", 0.1815, 0.6551, 0.3517], ["O", 0.8749, 0.1106, 0.4996], ["Nb", 0.5052, 0.3297, 0.7995], ["La", 0.866, 0.9311, 0.6346], ["La", 0.5729, 0.8677, 0.7656], ["La", 0.1484, 0.1322, 0.1339], ["O", 0.7105, 0.79, 0.6029], ["O", 0.3473, 0.3118, 0.8556], ["O", 0.4417, 0.0769, 0.1771], ["Nb", 0.0168, 0.128, 0.4266], ["O", 0.4262, 0.7566, 0.1276], ["La", 0.059, 0.4157, 0.3683], ["Nb", 0.1017, 0.9633, 0.8705], ["O", 0.117, 0.2733, 0.8193], ["O", 0.2983, 0.2598, 0.087], ["O", 0.5482, 0.2452, 0.9652], ["O", 0.8952, 0.1468, 0.7627], ["O", 0.8136, 0.2302, 0.9745], ["O", 0.7596, 0.983, 0.0658], ["La", 0.8563, 0.1382, 0.1494], ["La", 0.701, 0.1021, 0.8668], ["O", 0.2339, 0.7115, 0.6147], ["O", 0.8613, 0.5723, 0.0603], ["O", 0.0496, 0.7448, 0.1568], ["La", 0.5593, 0.4781, 0.5136], ["O", 0.8918, 0.6973, 0.6861], ["O", 0.2192, 0.9689, 0.9939], ["O", 0.5693, 0.4986, 0.097], ["O", 0.2327, 0.9808, 0.2373], ["La", 0.2503, 0.9205, 0.6157], ["Nb", 0.3741, 0.9981, 0.3236], ["O", 0.9463, 0.8263, 0.4655], ["O", 0.7024, 0.1476, 0.2934], ["O", 0.7414, 0.6282, 0.8611], ["O", 0.6713, 0.2976, 0.7701], ["O", 0.5824, 0.3892, 0.3216], ["Nb", 0.5012, 0.6423, 0.0382], ["O", 0.5278, 0.9265, 0.3328], ["La", 0.3693, 0.1066, 0.9139], ["O", 0.6554, 0.7226, 0.1003], ["Nb", 0.2329, 0.6005, 0.4893], ["O", 0.2112, 0.4983, 0.7619], ["O", 0.4032, 0.6107, 0.4828], ["O", 0.0094, 0.0698, 0.9525], ["O", 0.6578, 0.2814, 0.5101], ["La", 0.2296, 0.3245, 0.6592], ["La", 0.4851, 0.2835, 0.1469], ["Nb", 0.7195, 0.2979, 0.346], ["La", 0.1997, 0.4116, 0.9721], ["O", 0.6665, 0.6288, 0.4037], ["La", 0.2307, 0.76, 0.0327], ["O", 0.2545, 0.7625, 0.8381], ["O", 0.0333, 0.2778, 0.0344], ["O", 0.0921, 0.5938, 0.9785], ["O", 0.753, 0.5087, 0.6188], ["La", 0.837, 0.296, 0.6245], ["O", 0.9029, 0.3826, 0.8187], ["La", 0.3839, 0.6068, 0.7724], ["O", 0.4597, 0.9166, 0.611]]}, "structure_after_r2scan": {"lattice_angstrom": [[11.415, -0.042, 0.018], [-0.042, 11.347, -0.2], [0.018, -0.2, 11.831]], "sites_fractional": [["O", 0.8825, 0.2941, 0.3588], ["La", 0.8209, 0.7877, 0.9776], ["O", 0.5598, 0.6906, 0.6849], ["O", 0.5216, 0.7306, 0.9117], ["La", 0.0768, 0.667, 0.7545], ["La", 0.0944, 0.8496, 0.3385], ["O", 0.3491, 0.5919, 0.9926], ["O", 0.5377, 0.4787, 0.8245], ["O", 0.0652, 0.5719, 0.5459], ["O", 0.0267, 0.8128, 0.9251], ["La", 0.5371, 0.7762, 0.4815], ["O", 0.2476, 0.4392, 0.4883], ["Nb", 0.7287, 0.6702, 0.711], ["O", 0.4545, 0.3264, 0.6317], ["Nb", 0.0045, 0.5825, 0.1324], ["La", 0.7124, 0.5534, 0.2222], ["La", 0.5807, 0.9481, 0.144], ["O", 0.1034, 0.4581, 0.169], ["La", 0.8711, 0.6508, 0.4807], ["O", 0.3608, 0.0976, 0.4621], ["Nb", 0.9721, 0.2347, 0.8752], ["La", 0.7371, 0.4274, 0.9272], ["O", 0.0635, 0.89, 0.714], ["O", 0.3029, 0.8593, 0.4212], ["O", 0.4931, 0.1321, 0.7668], ["O", 0.9904, 0.0576, 0.2774], ["O", 0.1081, 0.0264, 0.4859], ["O", 0.6836, 0.0285, 0.671], ["O", 0.9209, 0.566, 0.2866], ["O", 0.7413, 0.8442, 0.8092], ["La", 0.5437, 0.1204, 0.5734], ["O", 0.7417, 0.3363, 0.178], ["O", 0.525, 0.9989, 0.9616], ["O", 0.1295, 0.2352, 0.3299], ["O", 0.233, 0.036, 0.7846], ["O", 0.043, 0.2796, 0.5379], ["O", 0.1814, 0.6441, 0.3592], ["O", 0.8745, 0.1098, 0.5048], ["Nb", 0.5058, 0.3217, 0.7895], ["La", 0.8684, 0.9359, 0.6263], ["La", 0.5466, 0.8917, 0.779], ["La", 0.184, 0.1438, 0.164], ["O", 0.7241, 0.7848, 0.5728], ["O", 0.3482, 0.311, 0.8405], ["O", 0.4207, 0.0926, 0.2087], ["Nb", 0.0148, 0.1398, 0.4257], ["O", 0.418, 0.7801, 0.1326], ["La", 0.0692, 0.4228, 0.3677], ["Nb", 0.1042, 0.9506, 0.8661], ["O", 0.1208, 0.2736, 0.8208], ["O", 0.3137, 0.2753, 0.0739], ["O", 0.5609, 0.2689, 0.9532], ["O", 0.8934, 0.1509, 0.7501], ["O", 0.8167, 0.2345, 0.9646], ["O", 0.765, 0.9835, 0.0533], ["La", 0.8689, 0.1429, 0.1309], ["La", 0.6963, 0.1085, 0.863], ["O", 0.2395, 0.7173, 0.6262], ["O", 0.854, 0.568, 0.0644], ["O", 0.0458, 0.7421, 0.1639], ["La", 0.5604, 0.4667, 0.5099], ["O", 0.8931, 0.7048, 0.6812], ["O", 0.2048, 0.9823, 0.0018], ["O", 0.5566, 0.5084, 0.093], ["O", 0.2304, 0.965, 0.2439], ["La", 0.2471, 0.931, 0.6096], ["Nb", 0.3684, 0.9925, 0.3401], ["O", 0.9432, 0.83, 0.4595], ["O", 0.6885, 0.1264, 0.2661], ["O", 0.7578, 0.6186, 0.858], ["O", 0.6763, 0.2911, 0.7555], ["O", 0.5836, 0.3823, 0.3229], ["Nb", 0.498, 0.664, 0.0488], ["O", 0.5223, 0.9271, 0.344], ["La", 0.3608, 0.1139, 0.9217], ["O", 0.6526, 0.7331, 0.1132], ["Nb", 0.2367, 0.6064, 0.4981], ["O", 0.2177, 0.5017, 0.7603], ["O", 0.4104, 0.6096, 0.4996], ["O", 0.9866, 0.0517, 0.9111], ["O", 0.6751, 0.2771, 0.4927], ["La", 0.2228, 0.3258, 0.6541], ["La", 0.502, 0.304, 0.1394], ["Nb", 0.7202, 0.2721, 0.3315], ["La", 0.203, 0.4146, 0.9686], ["O", 0.6623, 0.6159, 0.4015], ["La", 0.2205, 0.7707, 0.0413], ["O", 0.2498, 0.7814, 0.8497], ["O", 0.0401, 0.2412, 0.0331], ["O", 0.0878, 0.5889, 0.9875], ["O", 0.7405, 0.5268, 0.6182], ["La", 0.8447, 0.2948, 0.6245], ["O", 0.9112, 0.3812, 0.8211], ["La", 0.3805, 0.6271, 0.7841], ["O", 0.4569, 0.9217, 0.6112]]}, "run_times": ["r²SCAN and HSE06 on the channel in our DFT code, 2 runs (3 to 12 atoms): 8 to 30 s each on 16 vCPUs (AMD EPYC, Intel Xeon).", "melt, quench and vibrations of the glass with PET-MAD, 6 runs (95 atoms): 1,487 to 1,831 s each on 4 vCPUs (AMD EPYC, Intel Xeon).", "r²SCAN relaxation of the glass in our DFT code, 6 runs (95 atoms): 283 to 873 s each on 16 vCPUs (AMD EPYC, Intel Xeon).", "levels of the glass in our DFT code, once with HSE06 and twice with dielectric-dependent PBE0, 6 runs (95 atoms): 254 to 528 s each on 16 vCPUs (AMD EPYC, Intel Xeon).", "melt and quench of the film with PET-MAD, 16 runs (113 atoms): 694 to 1,954 s each on 4 vCPUs (AMD EPYC, Intel Xeon).", "relaxation of the sheet on the film with PET-MAD and D3, 16 runs (149 atoms): 241 to 1,990 s each on 4 vCPUs (AMD EPYC, Intel Xeon).", "r²SCAN+rVV10 relaxation of the stack in our DFT code, 16 runs (149 atoms): 72 to 165 s each on 16 vCPUs (AMD EPYC)."]}